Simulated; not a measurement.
{"material": "amorphous TaYO₄ on monolayer WSe₂", "family": "amorphous insulators on monolayer channels", "design": {"channel": "WSe2", "host": "Y", "guest": "Ta", "share": 0.5, "nitrogen": 0}, "what": "one periodic stack of amorphous TaYO₄ and monolayer WSe₂, with two interfaces", "formula": "Ta19W12Y19H8O80Se24", "method": "A stack is periodic, with one perfect trigonal prismatic sheet of 12 formula units between the two faces of a film of the insulator. The film was melted and quenched alone by the learned potential PET-MAD, with every mass set to 25 u, and four hydrogens on each face, which extra anions balance (two H₂O in an oxide). Restraints kept it within 21 Å, the anions apart, and each hydrogen on an anion near its face. That potential, with D3's dispersion, laid the sheet on the film and set the stack's height. Then r²SCAN+rVV10 relaxed its atoms for up to about eight steps at Γ, and r²SCAN at one other k-point lined up the sheet and the film's middle by the potentials at their atoms. The insulator's edges are medians over 6 cells of the glass alone, which PET-MAD quenched and r²SCAN relaxed. They are from PBE0 with 1/ε∞ of exact exchange, in one snapshot of PET-MAD's zero-point and 300 K vibrations. The sheet is cut from the 2H crystal, as r²SCAN+rVV10 relaxes that. Its edges are the free sheet's in HSE06, each moved as spin–orbit coupling moves r²SCAN's. The code is our DFT code, but for the crystal, the spin–orbit shifts and the glass's ε∞, which are VASP's.", "check_against_measurements": {"summary": "This method failed its check, against 20 barriers for holes by photoemission on MoS₂ and WS₂ of one or more layers. A change of insulator was 1.31 eV off (root mean square), where 0.5 was allowed and predicting no change gives 1.28. The values were 1.0 eV off, and the worst, one each of TiO₂ and ZnO, 2.5 eV. Three changes of channel on silica were 0.95 eV off, against 0.57. Six conduction edges by internal photoemission were from 0.4 eV too low to 1.4 eV too high. These figures are from before hydrogen was tethered to the anions in the melt. The channel's gap, which the barrier for electrons subtracts, is unchecked, as are the density, the permittivity and the bonds.", "properties": {}}, "caveats": ["The barriers rest on the dipoles of the film's faces, which the potential and the assumed amount of hydrogen set, and the standard errors leave that out. The potential feels no long-range field, and nothing keeps a film unpolarised. So a stack's barriers are for the film's middle, between faces whose own can differ by 2 eV. An insulator that is grown on a sheet may meet it quite differently, and its screening of the sheet's gap isn't included.", "A stack has a gap if r²SCAN gives it over 0.3 eV at its one k-point. The others are averaged in, and the mean is unsound if they are the majority.", "By our own rule, a cell is partly crystallised if its cations' strongest Bragg peak is over half a perfect crystal's. Glassy ones have 0.15 to 0.4 of it, and some lie between.", "The hybrid's gaps of these glasses can miss those of real films by about 2 eV either way. Silica's is 9.9 eV against a measured 8.9 (Afanas'ev and Stesmans, 2000).", "The quick quench leaves defects in some films, such as molecules of water, or silicon with under four anions."], "this_stack": {"electron_barrier_ev": 1.316, "hole_barrier_ev": 2.853, "r2scan_gap_at_one_k_point_ev": 2.229}, "mean_of_all_stacks": {"electron_barrier_ev": 1.547, "hole_barrier_ev": 2.622, "percent_with_a_gap": 100.0}, "partly_crystallised": false, "strongest_bragg_peak_of_the_cations": 0.192, "closest_pair_across_without_hydrogen": {"atoms": "Se–O", "angstrom": 2.86}, "hydrogens_on_no_anion": 0, "oxygens_with_two_or_more_hydrogens": 2, "quench_ps": 15.0, "structure_from_learned_potential": {"lattice_angstrom": [[11.424, 0.0, 0.0], [-5.712, 9.894, 0.0], [0.0, 0.0, 23.839]], "sites_fractional": [["W", 0.1784, 0.6715, 0.0794], ["Se", 0.8445, 0.3379, 0.009], ["Se", 0.8449, 0.3379, 0.1489], ["W", 0.3467, 0.0056, 0.0796], ["Se", 0.0112, 0.6712, 0.0102], ["Se", 0.0105, 0.6701, 0.1491], ["W", 0.1775, 0.1729, 0.0797], ["Se", 0.843, 0.8354, 0.0105], ["Se", 0.8436, 0.8372, 0.1492], ["W", 0.3433, 0.5045, 0.0792], ["Se", 0.0109, 0.171, 0.0096], ["Se", 0.0102, 0.1714, 0.1493], ["W", 0.5109, 0.8382, 0.0794], ["Se", 0.1772, 0.5048, 0.0092], ["Se", 0.1768, 0.5043, 0.1491], ["W", 0.5116, 0.3385, 0.0795], ["Se", 0.1779, 0.0047, 0.0107], ["Se", 0.1785, 0.0054, 0.1485], ["W", 0.6765, 0.6699, 0.0796], ["Se", 0.3443, 0.3378, 0.0097], ["Se", 0.3448, 0.3391, 0.149], ["W", 0.8443, 0.0045, 0.0792], ["Se", 0.5105, 0.6711, 0.0096], ["Se", 0.51, 0.6706, 0.1491], ["W", 0.6788, 0.1713, 0.079], ["Se", 0.3446, 0.8386, 0.0094], ["Se", 0.3443, 0.838, 0.1495], ["W", 0.844, 0.5036, 0.079], ["Se", 0.5118, 0.1718, 0.0094], ["Se", 0.5139, 0.1729, 0.1491], ["W", 0.0104, 0.837, 0.0801], ["Se", 0.6768, 0.5038, 0.0096], ["Se", 0.6796, 0.5052, 0.1484], ["W", 0.0108, 0.3379, 0.0791], ["Se", 0.6775, 0.004, 0.0094], ["Se", 0.6781, 0.0044, 0.1491], ["O", 0.2456, 0.551, 0.7186], ["Y", 0.848, 0.9563, 0.8249], ["O", 0.6657, 0.9348, 0.3865], ["Y", 0.0879, 0.0128, 0.4199], ["O", 0.0136, 0.3428, 0.4125], ["Y", 0.0175, 0.3387, 0.666], ["O", 0.7076, 0.0408, 0.806], ["O", 0.3284, 0.429, 0.3146], ["O", 0.0254, 0.8564, 0.2618], ["O", 0.0234, 0.5092, 0.5244], ["Ta", 0.5639, 0.0291, 0.3787], ["O", 0.6295, 0.765, 0.4864], ["O", 0.7685, 0.6661, 0.2998], ["O", 0.7241, 0.8312, 0.7518], ["O", 0.8922, 0.9802, 0.472], ["O", 0.9754, 0.8589, 0.8001], ["Y", 0.6129, 0.6295, 0.8004], ["Y", 0.605, 0.0027, 0.7238], ["Y", 0.6377, 0.4977, 0.5771], ["O", 0.0454, 0.5763, 0.6569], ["O", 0.5831, 0.1277, 0.6496], ["O", 0.5528, 0.3555, 0.8611], ["O", 0.5604, 0.1874, 0.7547], ["Ta", 0.7226, 0.7859, 0.6727], ["O", 0.3186, 0.7407, 0.6333], ["O", 0.1516, 0.9061, 0.3587], ["Ta", 0.3511, 0.4624, 0.7181], ["Y", 0.9387, 0.7694, 0.8897], ["Y", 0.3245, 0.8771, 0.479], ["Y", 0.3701, 0.2458, 0.8158], ["Y", 0.2469, 0.3707, 0.5519], ["Ta", 0.7666, 0.8509, 0.4207], ["O", 0.5113, 0.7326, 0.295], ["O", 0.3898, 0.4539, 0.7955], ["Y", 0.9079, 0.405, 0.3462], ["O", 0.2611, 0.7827, 0.289], ["Ta", 0.6581, 0.1507, 0.5732], ["O", 0.1427, 0.0376, 0.5918], ["O", 0.1053, 0.0252, 0.709], ["O", 0.7372, 0.7609, 0.8649], ["O", 0.0757, 0.204, 0.6187], ["O", 0.197, 0.237, 0.8708], ["O", 0.864, 0.9124, 0.6229], ["O", 0.3639, 0.1556, 0.6378], ["O", 0.8412, 0.2123, 0.7232], ["Ta", 0.8394, 0.2288, 0.804], ["Y", 0.5162, 0.7679, 0.5766], ["Ta", 0.5735, 0.2778, 0.2978], ["Ta", 0.9453, 0.345, 0.4823], ["O", 0.1386, 0.7318, 0.4391], ["O", 0.6186, 0.8758, 0.6586], ["O", 0.3406, 0.3821, 0.6401], ["O", 0.1795, 0.5545, 0.3616], ["O", 0.4453, 0.551, 0.537], ["O", 0.1214, 0.7673, 0.5557], ["Ta", 0.3131, 0.0985, 0.5546], ["O", 0.613, 0.665, 0.3925], ["O", 0.8372, 0.5452, 0.8978], ["O", 0.9923, 0.6374, 0.3406], ["Ta", 0.1999, 0.3839, 0.3682], ["O", 0.9709, 0.9798, 0.9023], ["O", 0.3864, 0.2799, 0.7245], ["Y", 0.8875, 0.0662, 0.5602], ["Ta", 0.1272, 0.8985, 0.7578], ["Y", 0.9434, 0.6455, 0.4834], ["O", 0.339, 0.4723, 0.4314], ["O", 0.4363, 0.0316, 0.5529], ["O", 0.1609, 0.2869, 0.7177], ["Ta", 0.2349, 0.721, 0.7074], ["Ta", 0.7375, 0.4175, 0.8466], ["Y", 0.5515, 0.5458, 0.3122], ["O", 0.8554, 0.4453, 0.4387], ["O", 0.4993, 0.0769, 0.4418], ["O", 0.7318, 0.5353, 0.7861], ["O", 0.6139, 0.4872, 0.4785], ["O", 0.272, 0.0261, 0.7966], ["Ta", 0.203, 0.1816, 0.6639], ["O", 0.8704, 0.4151, 0.7872], ["O", 0.6668, 0.4126, 0.6667], ["O", 0.2244, 0.0073, 0.4867], ["O", 0.3702, 0.2714, 0.532], ["O", 0.3657, 0.1751, 0.2712], ["O", 0.836, 0.2199, 0.6025], ["O", 0.8438, 0.6428, 0.5624], ["O", 0.5588, 0.4047, 0.2551], ["O", 0.7474, 0.26, 0.8667], ["Ta", 0.5173, 0.5752, 0.4626], ["O", 0.3914, 0.8438, 0.7418], ["O", 0.0958, 0.7073, 0.7632], ["O", 0.6361, 0.3002, 0.5493], ["O", 0.7098, 0.2085, 0.3784], ["O", 0.141, 0.8268, 0.89], ["O", 0.3204, 0.7074, 0.5277], ["Ta", 0.1937, 0.7234, 0.362], ["O", 0.5726, 0.3621, 0.3649], ["O", 0.7521, 0.3351, 0.2808], ["Y", 0.2435, 0.9559, 0.2742], ["O", 0.8818, 0.7595, 0.4255], ["O", 0.4938, 0.0679, 0.3124], ["Ta", 0.1716, 0.6363, 0.5795], ["O", 0.6532, 0.9855, 0.5533], ["O", 0.1618, 0.2116, 0.3888], ["Ta", 0.9364, 0.7763, 0.3271], ["O", 0.1664, 0.4716, 0.5997], ["O", 0.6256, 0.669, 0.6123], ["O", 0.9756, 0.2009, 0.8294], ["O", 0.3824, 0.8456, 0.3914], ["O", 0.1758, 0.8527, 0.6807], ["O", 0.8523, 0.7174, 0.6863], ["O", 0.9011, 0.924, 0.3574], ["O", 0.0452, 0.3276, 0.3079], ["O", 0.0384, 0.262, 0.5141], ["Y", 0.0009, 0.8161, 0.6169], ["Y", 0.6375, 0.3043, 0.45], ["O", 0.53, 0.6056, 0.7105], ["Y", 0.8748, 0.5522, 0.7197], ["O", 0.7662, 0.2084, 0.495], ["Ta", 0.5257, 0.2441, 0.6885], ["H", 0.3509, 0.2446, 0.2558], ["H", 0.556, 0.7958, 0.3257], ["H", 0.4254, 0.7296, 0.2895], ["H", 0.0098, 0.2399, 0.291], ["H", 0.234, 0.8647, 0.8802], ["H", 0.2229, 0.3011, 0.9012], ["H", 0.1114, 0.2305, 0.8532], ["H", 0.0625, 0.0539, 0.9031]]}, "structure_after_r2scan": {"lattice_angstrom": [[11.424, 0.0, 0.0], [-5.712, 9.894, 0.0], [0.0, 0.0, 23.839]], "sites_fractional": [["W", 0.2009, 0.6598, 0.0827], ["Se", 0.8675, 0.3257, 0.0121], ["Se", 0.8683, 0.3262, 0.1528], ["W", 0.3693, 0.9929, 0.0825], ["Se", 0.0342, 0.6583, 0.0123], ["Se", 0.034, 0.6584, 0.1533], ["W", 0.2003, 0.1603, 0.0824], ["Se", 0.8655, 0.8216, 0.0129], ["Se", 0.8663, 0.8246, 0.1526], ["W", 0.3669, 0.4925, 0.0827], ["Se", 0.0338, 0.1599, 0.0124], ["Se", 0.033, 0.1585, 0.1527], ["W", 0.5347, 0.8258, 0.0826], ["Se", 0.2007, 0.4928, 0.0126], ["Se", 0.2005, 0.4928, 0.1529], ["W", 0.5338, 0.3258, 0.0834], ["Se", 0.2008, 0.9924, 0.0129], ["Se", 0.2007, 0.9923, 0.1511], ["W", 0.6997, 0.657, 0.083], ["Se", 0.3677, 0.3261, 0.0125], ["Se", 0.3661, 0.326, 0.1525], ["W", 0.8674, 0.9916, 0.082], ["Se", 0.534, 0.6586, 0.0126], ["Se", 0.5338, 0.658, 0.1531], ["W", 0.7017, 0.1594, 0.0827], ["Se", 0.3683, 0.8262, 0.0124], ["Se", 0.3683, 0.8258, 0.1527], ["W", 0.8681, 0.4923, 0.0824], ["Se", 0.5351, 0.1601, 0.0128], ["Se", 0.5355, 0.16, 0.1534], ["W", 0.0329, 0.8234, 0.0827], ["Se", 0.6991, 0.4905, 0.0131], ["Se", 0.7032, 0.4926, 0.1528], ["W", 0.0339, 0.326, 0.0826], ["Se", 0.7008, 0.9924, 0.0122], ["Se", 0.7019, 0.9923, 0.1526], ["O", 0.2482, 0.5631, 0.7175], ["Y", 0.8318, 0.9547, 0.8256], ["O", 0.6597, 0.9406, 0.3867], ["Y", 0.0786, 0.0125, 0.4205], ["O", 0.0098, 0.3505, 0.4112], ["Y", 0.0096, 0.3398, 0.664], ["O", 0.6959, 0.0433, 0.8048], ["O", 0.3157, 0.4169, 0.3112], ["O", 0.0192, 0.8572, 0.2629], ["O", 0.0151, 0.5104, 0.5243], ["Ta", 0.5551, 0.0326, 0.3779], ["O", 0.6219, 0.7673, 0.4853], ["O", 0.7598, 0.6649, 0.3001], ["O", 0.7135, 0.8303, 0.7515], ["O", 0.8844, 0.9798, 0.4717], ["O", 0.9677, 0.8704, 0.7964], ["Y", 0.6069, 0.6197, 0.8018], ["Y", 0.601, 0.0086, 0.7215], ["Y", 0.6305, 0.5015, 0.576], ["O", 0.042, 0.5815, 0.655], ["O", 0.578, 0.1325, 0.6481], ["O", 0.5611, 0.3909, 0.8496], ["O", 0.558, 0.1944, 0.7539], ["Ta", 0.7135, 0.7863, 0.6728], ["O", 0.3115, 0.7478, 0.6316], ["O", 0.1415, 0.9059, 0.3602], ["Ta", 0.3456, 0.4669, 0.7166], ["Y", 0.9278, 0.7674, 0.8829], ["Y", 0.3162, 0.8786, 0.4784], ["Y", 0.3662, 0.2527, 0.8149], ["Y", 0.24, 0.3731, 0.5507], ["Ta", 0.7587, 0.855, 0.4185], ["O", 0.4943, 0.729, 0.2958], ["O", 0.378, 0.4543, 0.7939], ["Y", 0.8969, 0.4032, 0.3442], ["O", 0.2528, 0.7875, 0.2886], ["Ta", 0.6512, 0.1535, 0.5714], ["O", 0.1381, 0.0432, 0.5913], ["O", 0.1035, 0.0321, 0.7081], ["O", 0.7254, 0.7589, 0.8644], ["O", 0.0677, 0.2061, 0.6172], ["O", 0.1899, 0.2399, 0.8703], ["O", 0.8554, 0.9154, 0.6227], ["O", 0.3592, 0.1603, 0.6364], ["O", 0.8334, 0.2119, 0.722], ["Ta", 0.8302, 0.2293, 0.803], ["Y", 0.5102, 0.7706, 0.5748], ["Ta", 0.5654, 0.2817, 0.2978], ["Ta", 0.9373, 0.3488, 0.4806], ["O", 0.1321, 0.7299, 0.4386], ["O", 0.6101, 0.8767, 0.6574], ["O", 0.336, 0.3846, 0.6384], ["O", 0.1848, 0.5611, 0.3599], ["O", 0.4379, 0.5532, 0.5354], ["O", 0.1139, 0.7698, 0.5543], ["Ta", 0.3084, 0.102, 0.5537], ["O", 0.6082, 0.6703, 0.3913], ["O", 0.8398, 0.5469, 0.901], ["O", 0.9857, 0.6362, 0.3401], ["Ta", 0.1928, 0.3827, 0.3665], ["O", 0.9586, 0.9746, 0.9012], ["O", 0.3821, 0.2843, 0.7236], ["Y", 0.8802, 0.0683, 0.559], ["Ta", 0.1221, 0.9035, 0.7581], ["Y", 0.9363, 0.648, 0.4821], ["O", 0.3358, 0.4766, 0.4274], ["O", 0.4309, 0.034, 0.552], ["O", 0.1563, 0.2946, 0.7151], ["Ta", 0.2321, 0.7295, 0.7061], ["Ta", 0.7447, 0.4313, 0.8456], ["Y", 0.5413, 0.5478, 0.3109], ["O", 0.8477, 0.4474, 0.438], ["O", 0.4899, 0.0812, 0.4407], ["O", 0.7687, 0.5748, 0.7913], ["O", 0.6095, 0.4925, 0.4778], ["O", 0.2679, 0.0347, 0.7953], ["Ta", 0.1972, 0.1849, 0.6622], ["O", 0.8658, 0.4176, 0.7849], ["O", 0.6623, 0.4183, 0.6675], ["O", 0.2153, 0.0076, 0.487], ["O", 0.3635, 0.2738, 0.5298], ["O", 0.3521, 0.1822, 0.2808], ["O", 0.8289, 0.2235, 0.6014], ["O", 0.8367, 0.6468, 0.5612], ["O", 0.551, 0.4071, 0.2545], ["O", 0.7393, 0.2658, 0.8649], ["Ta", 0.5113, 0.5787, 0.4613], ["O", 0.3866, 0.8558, 0.7398], ["O", 0.0917, 0.7125, 0.7619], ["O", 0.6274, 0.3027, 0.5484], ["O", 0.7002, 0.2135, 0.3777], ["O", 0.1303, 0.8259, 0.8812], ["O", 0.3125, 0.7088, 0.5268], ["Ta", 0.1869, 0.7232, 0.361], ["O", 0.5683, 0.3698, 0.3644], ["O", 0.7429, 0.336, 0.2791], ["Y", 0.2369, 0.9631, 0.277], ["O", 0.8776, 0.7622, 0.4232], ["O", 0.4864, 0.0713, 0.3113], ["Ta", 0.1635, 0.6386, 0.5789], ["O", 0.6475, 0.9885, 0.552], ["O", 0.1541, 0.2128, 0.3909], ["Ta", 0.9276, 0.7751, 0.3275], ["O", 0.1619, 0.4749, 0.5992], ["O", 0.617, 0.6707, 0.6115], ["O", 0.9646, 0.2005, 0.8291], ["O", 0.3762, 0.8504, 0.3904], ["O", 0.1671, 0.8573, 0.6799], ["O", 0.8456, 0.7201, 0.6841], ["O", 0.8913, 0.9245, 0.3562], ["O", 0.0336, 0.3245, 0.3091], ["O", 0.03, 0.2656, 0.5132], ["Y", 0.9939, 0.8214, 0.6156], ["Y", 0.629, 0.3085, 0.4489], ["O", 0.5297, 0.6029, 0.7105], ["Y", 0.8751, 0.5597, 0.7176], ["O", 0.758, 0.211, 0.4937], ["Ta", 0.521, 0.249, 0.6877], ["H", 0.3298, 0.2519, 0.273], ["H", 0.5339, 0.7906, 0.3273], ["H", 0.4116, 0.7296, 0.2864], ["H", 0.0288, 0.2744, 0.2759], ["H", 0.2257, 0.8649, 0.8762], ["H", 0.2145, 0.307, 0.8994], ["H", 0.1039, 0.2306, 0.8528], ["H", 0.0482, 0.0514, 0.9048]]}, "definitions": "The barrier for holes is the channel's valence edge less the insulator's, and that for electrons is the insulator's conduction edge less the channel's. By our own rule, the glass's valence edge passes over one filled level for every 20 anions, which in oxides usually puts it 0.2 to 0.7 eV under the highest, and with nitrogen can put it further. Its conduction edge passes over up to as many empty levels that are spread over fewer than ten atoms.", "run_times": ["r²SCAN and HSE06 on the channel in our DFT code, 2 runs (3 to 12 atoms): 24 to 45 s each on 16 vCPUs (AMD EPYC, Intel Xeon).", "melt, quench and vibrations of the glass with PET-MAD, 6 runs (96 atoms): 1,339 to 1,531 s each on 4 vCPUs (AMD EPYC).", "r²SCAN relaxation of the glass in our DFT code, 6 runs (96 atoms): 94 to 526 s each on 16 vCPUs (AMD EPYC, Intel Xeon).", "levels of the glass in our DFT code, once with HSE06 and twice with dielectric-dependent PBE0, 6 runs (96 atoms): 187 to 313 s each on 16 vCPUs (AMD EPYC, Intel Xeon).", "melt and quench of the film with PET-MAD, 16 runs (126 atoms): 1,295 to 3,818 s each on 4 vCPUs (AMD EPYC).", "relaxation of the sheet on the film with PET-MAD and D3, 16 runs (162 atoms): 469 to 949 s each on 4 vCPUs (AMD EPYC).", "r²SCAN+rVV10 relaxation of the stack in our DFT code, 16 runs (162 atoms): 74 to 158 s each on 16 vCPUs (AMD EPYC)."]}